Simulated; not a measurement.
{"formula": "C7H6ClN5", "space_group": "P2_1/c", "property": "band gap", "method": {"name": "HSE06, without phonons or spin–orbit coupling, but for the values that name the coupling", "program": "dft", "known_error": "In our tests on crystals of molecules or rare-gas atoms, HSE06's gap was 2 to 4.6 eV narrower than our G₀W₀'s and 3.8 narrower than one measured band gap, though 0.3 above one edge of absorption."}, "notes": ["HSE06's band edges were sought on its k-mesh, at points where the ground state's bands lie at or near their edges, and where its own levels pointed to a narrower gap. So a place that symmetry doesn't fix is usually taken from those bands, and is only rough.", "Coordinates of k are in the reciprocal axes of the conventional cell."], "values": {"band_gap_eV": 4.69, "gap_type": "indirect", "valence_top_at": "near k = (0.02, 0.44, −0.03)", "conduction_bottom_at": "zone-boundary point k = (0.5, 0, 0)", "least_direct_gap_eV": 4.73, "least_direct_gap_at": "near k = (0, 0.33, 0)", "band_gap_with_spin_orbit_eV": 4.69}, "structure": {"cell": {"a": 10.248, "b": 7.495, "c": 11.47, "beta": 113.03}, "sites": [["C", "4e", 0.1052, 0.0257, 0.2134], ["C", "4e", 0.1396, 0.1168, 0.1238], ["C", "4e", 0.1733, 0.634, 0.7625], ["C", "4e", 0.2429, 0.0495, 0.0848], ["C", "4e", 0.2718, 0.7051, 0.72], ["C", "4e", 0.3064, 0.6138, 0.6311], ["C", "4e", 0.3633, 0.2063, 0.5118], ["H", "4e", 0.0261, 0.0799, 0.2444], ["H", "4e", 0.1493, 0.7032, 0.8346], ["H", "4e", 0.3223, 0.6691, 0.2575], ["H", "4e", 0.3835, 0.6663, 0.5971], ["H", "4e", 0.3721, 0.1146, 0.6827], ["H", "4e", 0.4643, -0.0088, 0.6088], ["N", "4e", 0.2829, 0.0558, 0.8913], ["N", "4e", 0.2855, 0.1417, -0.0025], ["N", "4e", 0.3532, 0.1541, 0.8455], ["N", "4e", 0.3908, 0.0863, 0.6036], ["N", "4e", 0.4053, 0.1982, 0.4153], ["Cl", "4e", 0.0538, 0.1867, 0.5597]], "relaxed_in": "r²SCAN+rVV10", "starting_structure": "a measured one from the Crystallography Open Database"}, "ground_state": {"method": "r²SCAN+rVV10", "program": "dft", "energy_above_hull_meV_per_atom": 329, "band_gap_eV": 3.77, "magnetic_order": "none"}, "notes_on_the_results": {"notes": ["Spin–orbit coupling doesn't change the gap in r²SCAN on this structure, and so is taken not to change HSE06's.", "The remaining notes are on the crystal's structure and ground state.", "Its volume ends 10% smaller than in the measured structure from which it began. The calculation leaves out thermal and zero-point expansion."]}, "run_times": {"this_property": ["HSE06 single point with band energies (76 atoms, 9 k-points, bands at 8 k-points): 78 s on 32 vCPUs (Intel Xeon).", "r²SCAN single point, 2 runs (76 atoms): 9 s (18 k-points) and 34 s (48 k-points) on 16 vCPUs (Intel Xeon).", "r²SCAN single point with band energies, 3 runs (76 atoms, 18 k-points): from 20 s (bands at 23 k-points) to 74 s (bands at 60 k-points) on 16 vCPUs (Intel Xeon), summing to 2.0 min.", "r²SCAN+SOC single point with band energies (76 atoms, 18 k-points, with a search for the band edges over many further k-points): 26 s on 16 vCPUs (AMD EPYC).", "Together these used 91 vCPU-minutes.", "Of these, the runs added for a study of the band edges with spin–orbit coupling (methods run: r²SCAN, r²SCAN+SOC) used 50 vCPU-minutes.", "A calculation may also rest on runs that weren't added for it."]}}